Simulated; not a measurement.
{"formula": "TiFe4Au", "space_group": "F-43m", "property": "Mössbauer parameters", "of": {"nucleus": "197Au"}, "method": {"name": "r²SCAN", "program": "dft", "known_error": "In our tests on ten salts, and no alloy, its splittings missed the measured ones by 0.4 mm/s on average, and by as much where they were small."}, "notes": ["The parameters are for atoms at rest. They are calculated with harder PAW data than usual. Velocities are for the γ ray of 77.3 keV.", "The hyperfine field rests on the calculated magnetic order, leaves out its orbital and dipolar parts, which can be as large, and isn't given as a value. It has hardly been tested at this nucleus, and may be several times off.", "The line was fitted to shifts from −1.47 to +2.45 mm/s, so one outside that range may be further off.", "The values leave out spin–orbit coupling.", "The remaining notes are on the crystal's structure and ground state.", "r²SCAN puts the magnetic metals Cr, Fe and Co too low in energy beside many of their compounds, so one that has been made can seem unstable, most of all where that element is among its competing phases.", "r²SCAN can give a metal moments that are too large, or that the real one lacks, and can choose the wrong order."], "values": {"sites": {"Au": {"isomer_shift_mm_per_s": null, "quadrupole_splitting_mm_per_s": 0, "contact_hyperfine_field_T": null}}}, "structure": {"cell": {"a": 6.859}, "sites": [["Ti", "4a", 0, 0, 0], ["Fe", "16e", 0.6263, 0.6263, 0.6263], ["Au", "4c", 0.25, 0.25, 0.25]], "relaxed_in": "r²SCAN", "starting_structure": "a calculated one from the Alexandria database"}, "ground_state": {"method": "r²SCAN", "program": "dft", "energy_above_hull_meV_per_atom": 69, "magnetic_order": "ferrimagnetic"}, "notes_on_the_results": {"notes": ["At Au the isomer shift comes out as +2.90 mm/s.", "At Au the calculation gives a contact hyperfine field of +28.0 T, counted as positive along the crystal's net spin moment.", "By Löwdin's projections, Au's d orbitals hold 9.60 electrons. These counts move charge from anions to cations, so they compare only between sites with like neighbours, and to about 0.03 electron.", "The isomer shift is against a source in Pt, from the density at the nucleus by a straight line that is fitted to the measured shifts of 12 sites. It misses those by nearly a fifth of their range, so the shift isn't given as a value."]}, "run_times": {"this_property": ["r²SCAN single point with electric field gradients (6 atoms, 17×17×17 k-mesh, spin-polarised, 800 eV cutoff): 58 s on 16 vCPUs (AMD EPYC).", "r²SCAN single point with electric field gradients (6 atoms, 13×13×13 k-mesh, spin-polarised, 800 eV cutoff): 1.9 min on 4 vCPUs (AMD EPYC).", "r²SCAN single point (6 atoms, 10×10×10 k-mesh, spin-polarised): 53 s on 4 vCPUs (AMD EPYC).", "Together these used 27 vCPU-minutes."]}}